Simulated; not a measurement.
{"material": "amorphous Si₈₇Y₈B₅ oxide", "family": "silicate glasses and oxynitrides", "design": {"base": "Si", "second": "Y", "second_percent": 8, "third": "B", "third_percent": 5, "fourth": null, "fourth_percent": 0, "nitrogen": 0}, "nominal_atomic_percent": {"B": 1.7, "O": 65.93, "Si": 29.64, "Y": 2.73}, "method": "One cell of this glass, which learned potentials quenched from the melt and DFT then relaxed. One cell's values scatter about the glass's. Springs kept the hot anions from pairing. So fast a quench leaves more disorder than a real glass has, and the composition may really crystallise or unmix. VASP then calculated the cells in r²SCAN+rVV10 at one k-point, without spin. A cell counts as relaxed if no force is over 0.15 eV/Å. A learned potential proposes how the ions follow a strain or a field, and directions in which it slides are pinned. That can leave one cell's modulus a fifth too high. The moduli are Voigt's averages, an upper bound. Neighbours are counted within 1.32 times the cation's usual distance to its three nearest anions, and their means are over the cations. The mean bond length averages each kind of bond's median. The formation energy is from the elements' crystals and molecules, whose runs had their own cutoff and k-meshes, with no correction. The electrons' responses are plain r²SCAN's. The spectrum is of independent electrons on a finer mesh, with the empty bands raised by HSE06's shift. Tauc's line is fitted where α is 30,000 to 200,000 per cm, and no gap is given where it ends well below the cells' lowest transitions. The index is at 633 nm, from ε∞ in a finite field, with that spectrum's dispersion.", "check_against_measurements": {"summary": "Against measurements on dense films and bulk glasses of oxides and oxynitrides, this method's mean error, and its root-mean-square error in a change, were: density 1% low and 5% (45 cases); Young's modulus 18% low and 21% (29 cases); index 1% high and 3% (34 cases); dielectric constant κ 3% low and 37% (76 cases); Tauc gap 13% low and 23% (31 cases, and 1 with no value). Over amorphous materials of all sorts, they were 1% high and 2% for 50 bond lengths, and 1% high and 13% for 53 coordination numbers. No formation energy or thermal conductivity was compared.", "properties": {"density": {"bar": "met", "least_change_taken_as_resolved": "12%"}, "Young's modulus": {"bar": "missed, with an error in a change of 21% (23% among films), against a bar of 11% and 64% for predicting no change", "least_change_taken_as_resolved": "26%"}, "refractive index": {"bar": "missed, with an error in a change of 4.1% among films, against a bar of 3.5% and 19% for predicting no change", "least_change_taken_as_resolved": "7%"}, "dielectric constant κ": {"bar": "missed, with an error in a change of 37% (45% among films), against a bar of 15% and 90% for predicting no change", "least_change_taken_as_resolved": "57%"}, "Tauc gap": {"bar": "missed, with an error in a change of 23%, against a bar of 9% and 39% for predicting no change", "least_change_taken_as_resolved": "26%"}, "mean bond length": {"bar": "missed, with an error in a change of 2.7% among films, against a bar of 2% and 22% for predicting no change", "least_change_taken_as_resolved": "4%"}, "mean coordination number": {"bar": "missed, with an error in a change of 13% (15% among films), against a bar of 10% and 69% for predicting no change", "least_change_taken_as_resolved": "17%"}}}, "atoms_in_the_cell": {"B": 2, "O": 66, "Si": 30, "Y": 2}, "density_g_per_cm3": 2.341, "youngs_modulus_gpa": 61.053, "mean_coordination": 4.0, "mean_bond_length_angstrom": 1.658, "formation_energy_ev_per_atom": -2.991, "bulk_modulus_gpa": 35.664, "shear_modulus_gpa": 25.131, "failures": [], "structure_from_the_learned_potential": {"cubic_cell_side_angstrom": 11.427, "positions_angstrom": {"B": [[2.925, 2.649, 7.358], [2.557, 5.043, 10.086]], "O": [[2.833, 2.916, 2.902], [5.281, 10.422, 5.929], [1.132, 4.391, 4.528], [11.192, 9.821, 10.065], [11.207, 4.724, 11.171], [3.097, 5.516, 2.978], [11.358, 2.925, 9.434], [7.164, 3.643, 4.322], [4.452, 7.063, 4.513], [7.053, 6.25, 4.317], [5.109, 7.078, 2.035], [4.964, 1.767, 10.475], [5.948, 6.118, 11.255], [2.859, 8.2, 2.643], [1.017, 8.951, 0.823], [9.92, 10.987, 3.945], [0.587, 9.607, 3.254], [1.737, 0.552, 2.156], [6.113, 7.456, 6.427], [6.43, 2.533, 8.452], [1.189, 1.317, 5.049], [10.285, 5.282, 6.083], [0.795, 9.648, 7.649], [8.353, 1.0, 2.349], [6.021, 6.815, 8.851], [6.412, 8.781, 4.195], [4.868, 0.579, 8.061], [1.547, 2.688, 7.495], [3.753, 5.641, 9.787], [10.246, 5.219, 8.723], [1.482, 5.134, 9.214], [7.765, 9.885, 1.839], [9.695, 9.926, 7.548], [11.054, 11.261, 0.787], [8.334, 6.6, 7.541], [9.154, 4.981, 3.243], [0.78, 2.316, 0.5], [0.876, 4.429, 2.069], [4.341, 8.103, 10.424], [10.822, 8.876, 5.417], [1.08, 0.507, 9.074], [2.379, 4.359, 11.278], [0.518, 7.083, 2.708], [4.072, 1.108, 1.404], [9.52, 8.464, 3.215], [6.42, 11.264, 3.598], [2.917, 11.196, 6.471], [6.389, 0.368, 0.845], [3.713, 2.895, 8.451], [3.561, 0.694, 4.032], [7.865, 0.32, 7.995], [7.327, 9.056, 8.089], [10.737, 1.52, 7.299], [4.509, 10.667, 10.825], [4.286, 9.581, 8.253], [3.436, 2.282, 6.156], [6.825, 1.498, 5.872], [10.858, 1.703, 2.624], [6.756, 4.995, 2.064], [9.808, 8.871, 0.638], [7.749, 7.33, 1.449], [8.413, 2.951, 6.81], [2.302, 9.75, 9.84], [9.28, 2.036, 4.591], [10.789, 7.454, 7.533], [7.837, 10.303, 5.76]], "Si": [[1.276, 8.422, 2.345], [3.068, 1.33, 2.629], [3.891, 9.533, 9.842], [8.696, 8.594, 1.782], [0.411, 1.806, 8.384], [2.704, 0.99, 5.39], [4.95, 0.595, 0.163], [4.975, 1.959, 8.882], [8.146, 10.265, 7.357], [3.831, 6.957, 3.02], [9.883, 6.104, 7.414], [6.007, 7.355, 4.845], [7.586, 4.972, 3.462], [6.989, 7.48, 7.762], [7.175, 11.331, 2.158], [6.472, 10.251, 4.867], [2.057, 4.301, 3.197], [0.397, 1.081, 1.466], [0.987, 10.306, 9.118], [6.4, 6.4, 1.337], [10.886, 8.977, 7.041], [7.879, 2.601, 5.28], [11.134, 9.714, 0.243], [4.325, 10.777, 7.162], [7.401, 1.764, 7.422], [0.947, 3.933, 0.544], [4.988, 6.655, 10.073], [11.408, 4.539, 9.571], [10.57, 9.512, 3.955], [9.604, 1.014, 3.339]], "Y": [[11.289, 2.821, 5.703], [10.87, 5.872, 3.995]]}}, "structure_relaxed_by_dft": {"cubic_cell_side_angstrom": 11.417, "positions_angstrom": {"B": [[2.916, 2.658, 7.349], [2.546, 5.04, 10.067]], "O": [[2.841, 2.908, 2.923], [5.266, 10.411, 5.921], [1.13, 4.405, 4.53], [11.177, 9.81, 10.04], [11.189, 4.711, 11.176], [3.101, 5.51, 2.966], [11.325, 2.925, 9.412], [7.157, 3.644, 4.324], [4.449, 7.057, 4.509], [7.056, 6.252, 4.308], [5.116, 7.062, 2.031], [4.953, 1.766, 10.469], [5.933, 6.091, 11.239], [2.867, 8.197, 2.633], [1.024, 8.934, 0.808], [9.908, 10.971, 3.947], [0.587, 9.592, 3.242], [1.74, 0.544, 2.161], [6.111, 7.469, 6.416], [6.422, 2.543, 8.451], [1.19, 1.325, 5.031], [10.283, 5.266, 6.103], [0.806, 9.637, 7.628], [8.354, 1.003, 2.343], [6.011, 6.818, 8.844], [6.402, 8.779, 4.174], [4.867, 0.586, 8.051], [1.536, 2.694, 7.485], [3.741, 5.636, 9.764], [10.209, 5.232, 8.747], [1.461, 5.133, 9.206], [7.774, 9.882, 1.843], [9.699, 9.932, 7.514], [11.044, 11.237, 0.793], [8.319, 6.597, 7.523], [9.169, 4.971, 3.278], [0.778, 2.299, 0.489], [0.885, 4.402, 2.069], [4.331, 8.09, 10.424], [10.814, 8.833, 5.403], [1.072, 0.51, 9.055], [2.373, 4.349, 11.258], [0.532, 7.066, 2.698], [4.067, 1.107, 1.406], [9.512, 8.443, 3.21], [6.416, 11.265, 3.592], [2.905, 11.197, 6.484], [6.385, 0.364, 0.84], [3.702, 2.896, 8.448], [3.566, 0.676, 4.038], [7.858, 0.323, 7.996], [7.331, 9.053, 8.09], [10.718, 1.52, 7.27], [4.504, 10.657, 10.82], [4.289, 9.573, 8.251], [3.429, 2.288, 6.146], [6.809, 1.499, 5.875], [10.858, 1.697, 2.631], [6.775, 4.982, 2.06], [9.805, 8.849, 0.632], [7.738, 7.323, 1.434], [8.408, 2.956, 6.809], [2.3, 9.755, 9.831], [9.264, 2.029, 4.592], [10.775, 7.45, 7.546], [7.821, 10.296, 5.753]], "Si": [[1.283, 8.409, 2.332], [3.071, 1.323, 2.639], [3.888, 9.523, 9.839], [8.689, 8.579, 1.774], [0.397, 1.807, 8.364], [2.701, 0.99, 5.387], [4.943, 0.597, 0.167], [4.968, 1.964, 8.878], [8.144, 10.262, 7.349], [3.834, 6.949, 3.012], [9.867, 6.101, 7.425], [6.006, 7.355, 4.835], [7.593, 4.968, 3.465], [6.98, 7.482, 7.756], [7.173, 11.325, 2.152], [6.458, 10.246, 4.858], [2.061, 4.297, 3.2], [0.401, 1.071, 1.467], [0.986, 10.299, 9.097], [6.401, 6.379, 1.326], [10.883, 8.964, 7.029], [7.867, 2.6, 5.281], [11.126, 9.697, 0.231], [4.319, 10.769, 7.16], [7.395, 1.77, 7.426], [0.948, 3.916, 0.544], [4.975, 6.643, 10.06], [11.377, 4.537, 9.572], [10.56, 9.495, 3.949], [9.599, 1.012, 3.341]], "Y": [[11.281, 2.833, 5.683], [10.86, 5.91, 4.028]]}}, "run_times": ["melt and quench on the learned potential PET-MAD-S 1.6 (with VASP's single points, to correct its pressure), 6 runs (100 to 102 atoms): 3,310 to 10,684 s each on 4 vCPUs (AMD EPYC, Intel Xeon).", "r²SCAN+rVV10 relaxation in VASP, 6 runs (100 to 102 atoms): 381 to 1,146 s each on 16 vCPUs (AMD EPYC, Intel Xeon).", "r²SCAN response to a field in VASP, 4 runs (100 to 102 atoms): 1,002 to 2,044 s each on 16 vCPUs (AMD EPYC, Intel Xeon).", "r²SCAN+rVV10 force constants in VASP, 4 runs (100 to 102 atoms): 573 to 819 s each on 16 vCPUs (AMD EPYC).", "r²SCAN+rVV10 elastic constants in VASP, with no result: 1,396 s on 16 vCPUs (AMD EPYC).", "HSE06 levels in VASP, 4 runs (100 to 102 atoms): 144 to 745 s each on 16 vCPUs (AMD EPYC).", "r²SCAN optical spectrum in VASP, 4 runs (100 to 102 atoms): 519 to 783 s each on 16 vCPUs (AMD EPYC, Intel Xeon).", "r²SCAN+rVV10 elastic constants in VASP, 5 runs (100 to 102 atoms): 810 to 1,626 s each on 16 vCPUs (AMD EPYC, Intel Xeon).", "r²SCAN response to a field in VASP (again, by damped steps, as the Born charges had missed their sum rule) (100 atoms): 2,376 s on 16 vCPUs (AMD EPYC)."]}